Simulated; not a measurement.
{"material": "amorphous Si₇₁Zr₂₀B₉ oxide", "family": "silicate glasses and oxynitrides", "design": {"base": "Si", "second": "B", "second_percent": 9, "third": "Zr", "third_percent": 20, "fourth": null, "fourth_percent": 0, "nitrogen": 0}, "nominal_atomic_percent": {"B": 3.05, "O": 66.16, "Si": 24.03, "Zr": 6.77}, "method": "The learned potential PET-MAD-S 1.6 cooled 6 melts of about 100 atoms (starting temperature 4300 to 4500 K) at 120 K/ps, with its pressure corrected to DFT's, to 45% of their starting temperature, and then to 300 K in a few ps. r²SCAN+rVV10 then relaxed each glass's atoms and volume at 0 K. Springs kept the hot anions from pairing. So fast a quench leaves more disorder than a real glass has, and the composition may really crystallise or unmix. VASP then calculated the cells in r²SCAN+rVV10 at one k-point, without spin. A cell counts as relaxed if no force is over 0.15 eV/Å. A learned potential proposes how the ions follow a strain or a field, and directions in which it slides are pinned. That can leave one cell's modulus a fifth too high. The moduli are Voigt's averages, an upper bound. Neighbours are counted within 1.32 times the cation's usual distance to its three nearest anions, and their means are over the cations. The mean bond length averages each kind of bond's median. The formation energy is from the elements' crystals and molecules, whose runs had their own cutoff and k-meshes, with no correction. The electrons' responses are plain r²SCAN's. The spectrum is of independent electrons on a finer mesh, with the empty bands raised by HSE06's shift. Tauc's line is fitted where α is 30,000 to 200,000 per cm, and no gap is given where it ends well below the cells' lowest transitions. The index is at 633 nm, from ε∞ in a finite field, with that spectrum's dispersion.", "check_against_measurements": {"summary": "Against measurements on dense films and bulk glasses of oxides and oxynitrides, this method's mean error, and its root-mean-square error in a change, were: density 1% low and 5% (45 cases); Young's modulus 18% low and 21% (29 cases); index 1% high and 3% (34 cases); dielectric constant κ 3% low and 37% (76 cases); Tauc gap 13% low and 23% (31 cases, and 1 with no value). Over amorphous materials of all sorts, they were 1% high and 2% for 50 bond lengths, and 1% high and 13% for 53 coordination numbers. No formation energy or thermal conductivity was compared.", "properties": {"density": {"bar": "met", "least_change_taken_as_resolved": "12%"}, "Young's modulus": {"bar": "missed, with an error in a change of 21% (23% among films), against a bar of 11% and 64% for predicting no change", "least_change_taken_as_resolved": "26%"}, "refractive index": {"bar": "missed, with an error in a change of 4.1% among films, against a bar of 3.5% and 19% for predicting no change", "least_change_taken_as_resolved": "7%"}, "dielectric constant κ": {"bar": "missed, with an error in a change of 37% (45% among films), against a bar of 15% and 90% for predicting no change", "least_change_taken_as_resolved": "57%"}, "Tauc gap": {"bar": "missed, with an error in a change of 23%, against a bar of 9% and 39% for predicting no change", "least_change_taken_as_resolved": "26%"}, "mean bond length": {"bar": "missed, with an error in a change of 2.7% among films, against a bar of 2% and 22% for predicting no change", "least_change_taken_as_resolved": "4%"}, "mean coordination number": {"bar": "missed, with an error in a change of 13% (15% among films), against a bar of 10% and 69% for predicting no change", "least_change_taken_as_resolved": "17%"}}}, "density_g_per_cm3": {"mean": 2.736, "standard_error": 0.063, "cells": 6}, "youngs_modulus_gpa": {"mean": 60.254, "standard_error": 3.624, "cells": 6}, "refractive_index": {"mean": 1.571, "standard_error": 0.013, "cells": 4}, "static_dielectric_constant": {"mean": 5.325, "standard_error": 0.28, "cells": 4}, "tauc_gap_ev": {"mean": 6.07, "standard_error": 0.12, "cells": 4}, "mean_coordination": {"mean": 4.167, "standard_error": 0.03, "cells": 6}, "mean_bond_length_angstrom": {"mean": 1.707, "standard_error": 0.005, "cells": 6}, "formation_energy_ev_per_atom": {"mean": -3.04, "standard_error": 0.008, "cells": 6}, "reuss_lower_bound_on_youngs_modulus_gpa": 51.241, "neighbours": {"B": {"O": {"number": 2.944, "median_distance_angstrom": 1.367}}, "O": {"B": {"number": 0.133, "median_distance_angstrom": 1.367}, "Si": {"number": 1.454, "median_distance_angstrom": 1.621}, "Zr": {"number": 0.544, "median_distance_angstrom": 2.022}}, "Si": {"O": {"number": 4.0, "median_distance_angstrom": 1.621}}, "Zr": {"O": {"number": 5.293, "median_distance_angstrom": 2.022}}}, "spectrum": {"note": "Near and below the gap it includes the defect states that so fast a quench leaves.", "photon_energy_ev": [5.1, 5.6, 6.1, 6.6, 7.1, 7.6, 8.1, 8.6, 9.1], "epsilon_2": [0.0, 0.001, 0.061, 0.187, 0.756, 1.101, 1.283, 1.225, 1.423]}, "notes_on_the_results": {"remarks": ["HSE06's highest filled and lowest empty levels at Γ, which may be a defect's, lie 5.43, 5.54, 5.40, 6.00 eV apart in the cells. It puts the six levels on each side of the gap 1.21 eV further apart, on average, than r²SCAN does.", "Tauc's line is fitted to the cells' mean r²SCAN spectrum of independent electrons, raised by that much, where α is 30,000 to 200,000 cm⁻¹. α first reaches 10,000 cm⁻¹ at 6.10 eV and 100,000 cm⁻¹ at 6.95 eV.", "The cells' own indices are 1.546, 1.584, 1.600, 1.551, and those cells' mean density is 2.656 g/cm³."]}, "run_times": ["melt and quench on the learned potential PET-MAD-S 1.6 (with VASP's single points, to correct its pressure), 6 runs (98 to 103 atoms): 6,332 to 8,855 s each on 4 vCPUs (AMD EPYC).", "r²SCAN+rVV10 relaxation in VASP, 6 runs (98 to 103 atoms): 296 to 762 s each on 16 vCPUs (AMD EPYC, Intel Xeon).", "r²SCAN response to a field in VASP, 4 runs (98 to 103 atoms): 759 to 3,387 s each on 16 vCPUs (AMD EPYC, Intel Xeon).", "r²SCAN+rVV10 force constants in VASP, 4 runs (98 to 103 atoms): 474 to 570 s each on 16 vCPUs (AMD EPYC, Intel Xeon).", "r²SCAN+rVV10 elastic constants in VASP, 6 runs (98 to 103 atoms): 629 to 1,182 s each on 16 vCPUs (AMD EPYC, Intel Xeon).", "HSE06 levels in VASP, 4 runs (98 to 103 atoms): 159 to 238 s each on 16 vCPUs (AMD EPYC, Intel Xeon).", "r²SCAN optical spectrum in VASP, 4 runs (98 to 103 atoms): 385 to 1,317 s each on 16 vCPUs (AMD EPYC, Intel Xeon)."]}